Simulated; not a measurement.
{"formula": "ScAgZn", "space_group": "P6_3/mmc", "property": "optical response and colour of a metal", "method": {"name": "r²SCAN", "program": "dft", "known_error": "In our tests on 21 metals, its reflectance near 633 nm missed the measured one by 4 percentage points in the median, but by 19 to 28 in copper, TiN and AuAl₂, and in an earlier test by 38 in VN."}, "notes": ["The spectrum is that of independent particles, without local fields or spin–orbit coupling. The free electrons' damping isn't calculated, but taken as 0.1 eV. The transitions between bands are smeared by 0.1 eV, and their lifetimes, which would smooth peaks and dips, are left out.", "A reflectance is a flat surface's at normal incidence, and the colour is that of its mirror reflection in daylight. They and ε are means over polarisations. The film is free-standing and has that mean ε, and the sunlight is AM1.5G. The sphere is far smaller than the wavelength, and a value for a range is a mean over photon energy.", "r²SCAN puts the filled d bands of Ag too high, so any transitions from them begin too low, in a true metal by some tenths of an eV.", "The lowest plasmon is taken as the first energy at which ε₁ rises through zero with an ε₂ under 2, or under 5 if that zero is sharp. The strongest peak of energy loss can lie far higher. Over 8 eV ε₁ often grazes zero, so the plasmon can be many eV wide, and another zero could have counted. Its energy hasn't been tested against measurement."], "values": {"unscreened_plasma_energy_of_free_electrons_eV": 4.5, "least_unscreened_plasma_energy_over_polarisations_eV": 4.02, "polarisation_of_plasmon_and_onset": "along c", "lowest_plasmon_eV": 11.85, "interband_onset_eV": null, "reflectance_percent": {"450 nm": 50, "550 nm": 53, "633 nm": 57, "650 nm": 59}, "permittivity_at_633_nm": {"ε1": -6.3, "ε2": 13}, "interband_ε2": {"0.5 eV": 92, "0.75 eV": 63, "1 eV": 26, "1.25 eV": 16, "1.5 eV": 22, "2 eV": 13, "3 eV": 7.6, "5 eV": 7.4}, "plasmonic_quality_−ε1/ε2_at_633_nm": 0.48, "colour_CIELAB": {"L*": 78, "a*": -1, "b*": 3, "C*": 3}, "sunlight_absorbed_by_an_opaque_piece_percent": 37, "daylight_through_a_10_nm_film_percent": 34, "width_of_hyperbolic_range_eV": 0.0, "absorption_of_a_small_sphere_in_water_um2_per_um3": {"400 to 700 nm": 25, "700 to 1350 nm": 5.8}, "mean_interband_ε2_from_800_to_2500_nm": 41}, "structure": {"cell": {"a": 4.5, "c": 6.177}, "sites": [["Sc", "2a", 0, 0, 0], ["Ag", "2c", "1/3", "2/3", 0.25], ["Zn", "2d", "1/3", "2/3", 0.75]], "relaxed_in": "r²SCAN", "starting_structure": "a calculated one from the Alexandria database"}, "ground_state": {"method": "r²SCAN", "program": "dft", "energy_above_hull_meV_per_atom": 63, "magnetic_order": "none"}, "notes_on_the_results": {"notes": ["The free electrons' plasma energy is 4.50 eV (4.0 across c and 5.3 along c). The plasmon is given for light polarised along c, where the crystal conducts best. That polarisation's ε₁ first rises through zero at 4.19 eV, but with an ε₂ of 5.5 that is too damped to count as a plasmon. The lowest zero that is sharp, or has little loss, is the plasmon at 11.85 eV.", "Up to 8 eV, the mean ε₂ of the transitions between bands has a local peak of 10 at 4.6 eV. For light polarised along c, the ε₂ of the transitions between bands is already over 1 at 0.3 eV, the lowest energy that is looked at, so no onset is given. A clear window, in which it stays under 1 just above the plasmon, is looked for only where the plasmon lies under 5 eV.", "At 633 nm, by axis, ε is −4.2 + 8.8i across c and −10 + 21i along c. Depending on the polarisation, it reflects 53% across c and 65% along c, a contrast of 13 points by the unrounded values.", "Between 0.5 and 5 eV, a small sphere of it in water absorbs with its most prominent peak at 3.36 eV, where its cross-section for each volume is 51 μm² per μm³ and ε is −2.1 + 6.6i for the polarisation that absorbs most. By 5 eV that cross-section has risen further, to 75. The sphere's plasmon needs ε₁ near −3.5 and a small ε₂.", "From 3.47 eV to 4.18 eV, ε₁ is negative for one polarisation and positive for another, and that is the widest of several such stretches. But to count as hyperbolic it has to be larger in size than ε₂ in both, and no such range is 0.05 eV wide. Within that stretch it comes nearest at 3.84 eV, where ε is 1.8 + 4.2i across c and −2.4 + 6.1i along c."]}, "run_times": {"this_property": ["r²SCAN single point with independent-particle optics (6 atoms, 700 k-points, 87 bands, k·p interpolation between the k-points): 55 s on 4 vCPUs (AMD EPYC)."]}}